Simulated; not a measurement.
{"material": "amorphous Be₂La₂O₅ on Si₃Ge", "family": "amorphous insulators on silicon, germanium and other cubic channels", "design": {"channel": "Si3Ge", "host": "La", "guest": "Be", "share": 0.5, "nitrogen": 0}, "what": "one cell of amorphous Be₂La₂O₅", "formula": "Be24La24O60", "method": "Quenched from the melt with the learned potential PET-MAD, which also gave the vibrations, and relaxed with its cell in r²SCAN (our DFT code). The gap with vibrations is from one snapshot, so its difference from the gap at rest is noisy. A gap is at Γ. It passes over one filled level for every 20 anions, and up to as many empty ones that are spread over fewer than ten atoms. The optical permittivity is from r²SCAN in VASP.", "check_against_measurements": {"summary": "This method failed its check, against internal photoemission from one group on 12 channels and photoemission from seven groups on silicon. Between channels, a change in the insulator's conduction edge over the channel's valence edge was 0.68 eV off (root mean square), where 0.5 was allowed and predicting no change gives 0.70. A change of insulator was 0.69 eV off for electrons, against 0.64, and 0.87 for holes, against 0.92. Without silica, both were about twice as far off as predicting no change. Against internal photoemission, the conduction edges of insulators other than silica lay 0.5 eV too low on silicon, on average, and 0.5 eV too high on germanium. Barriers for holes were 0.7 eV too high on average, and Al₂O₃'s and HfO₂'s on silicon 0.9 to 2.3 eV too high. Nine of the alloy channels weren't compared, SiGe among them. The channel's gap, which the barrier for electrons subtracts, is unchecked, as are the density, the permittivity and the bonds.", "properties": {}}, "caveats": ["By our own rule, a cell is partly crystallised if its cations' strongest Bragg peak is over half a perfect crystal's. Glassy ones have 0.15 to 0.4 of it, and some lie between.", "The hybrid's gaps of these glasses can miss those of real films by about 2 eV either way. Silica's is 9.9 eV against a measured 8.9 (Afanas'ev and Stesmans, 2000)."], "quench_ps": 14.7, "partly_crystallised": false, "density_g_cm3": 5.318, "optical_permittivity_zz": 3.78, "gap_ev": {"r2scan": 4.453, "hse06": 5.035, "dielectric_dependent_pbe0": 5.916, "dielectric_dependent_pbe0_with_vibrations": 6.059}, "cations": {"Be": {"anions_around": 3.5, "median_bond_angstrom": 1.613}, "La": {"anions_around": 7.333, "median_bond_angstrom": 2.505}}, "largest_force_left_ev_angstrom": 0.039, "structure_from_learned_potential": {"lattice_angstrom": [[11.191, 0.0, 0.0], [0.0, 11.191, 0.0], [0.0, 0.0, 11.191]], "sites_fractional": [["La", 0.7949, 0.6584, 0.275], ["Be", 0.5318, 0.6927, 0.2485], ["La", 0.0526, 0.8153, 0.4175], ["O", 0.4515, 0.8983, 0.9541], ["Be", 0.003, 0.0697, 0.284], ["O", 0.0301, 0.734, 0.9079], ["Be", 0.5894, 0.4703, 0.1209], ["La", 0.4599, 0.672, 0.9809], ["O", 0.4383, 0.0168, 0.3249], ["O", 0.0142, 0.5033, 0.9154], ["O", 0.1257, 0.4809, 0.128], ["La", 0.2715, 0.1389, 0.7237], ["O", 0.6535, 0.7249, 0.8876], ["O", 0.8171, 0.4838, 0.3981], ["O", 0.2584, 0.0622, 0.9272], ["O", 0.4541, 0.0141, 0.7475], ["La", 0.8635, 0.822, 0.679], ["La", 0.6596, 0.8806, 0.0491], ["Be", 0.4133, 0.4039, 0.1875], ["La", 0.7944, 0.3024, 0.298], ["Be", 0.4542, 0.5351, 0.4557], ["Be", 0.3228, 0.1686, 0.984], ["O", 0.8078, 0.2189, 0.1064], ["O", 0.3321, 0.5121, 0.5248], ["La", 0.4507, 0.2187, 0.3698], ["O", 0.3872, 0.4956, 0.0861], ["O", 0.8206, 0.7556, 0.09], ["Be", 0.5808, 0.8078, 0.6176], ["Be", 0.7499, 0.2876, 0.7835], ["O", 0.6335, 0.4414, 0.9938], ["O", 0.8291, 0.2071, 0.8773], ["O", 0.6303, 0.0496, 0.896], ["O", 0.9373, 0.6544, 0.5109], ["O", 0.4357, 0.2125, 0.5869], ["O", 0.0872, 0.2129, 0.6423], ["La", 0.9349, 0.0942, 0.5657], ["O", 0.4269, 0.7474, 0.1606], ["Be", 0.3934, 0.8931, 0.7295], ["O", 0.902, 0.4924, 0.1436], ["Be", 0.1813, 0.9006, 0.631], ["La", 0.1484, 0.2571, 0.2072], ["O", 0.6584, 0.0573, 0.1535], ["O", 0.345, 0.1804, 0.1191], ["La", 0.4442, 0.3874, 0.684], ["O", 0.9717, 0.4492, 0.5785], ["La", 0.9814, 0.3496, 0.7674], ["Be", 0.8914, 0.2391, 0.0004], ["O", 0.6317, 0.7944, 0.2782], ["O", 0.8376, 0.9998, 0.9949], ["O", 0.4532, 0.7859, 0.6696], ["O", 0.9743, 0.2138, 0.3211], ["Be", 0.0165, 0.6209, 0.8239], ["La", 0.621, 0.11, 0.646], ["O", 0.3706, 0.2654, 0.8992], ["O", 0.2585, 0.8859, 0.764], ["O", 0.059, 0.4886, 0.3557], ["O", 0.0438, 0.923, 0.641], ["O", 0.2548, 0.0072, 0.5544], ["O", 0.2638, 0.637, 0.9011], ["O", 0.8016, 0.0141, 0.7353], ["La", 0.3157, 0.9595, 0.155], ["Be", 0.0057, 0.4422, 0.0505], ["La", 0.267, 0.6139, 0.2484], ["O", 0.3242, 0.3916, 0.2893], ["Be", 0.8046, 0.0747, 0.1239], ["Be", 0.1882, 0.0766, 0.4529], ["Be", 0.5099, 0.9893, 0.8699], ["O", 0.4549, 0.6399, 0.3645], ["O", 0.5473, 0.3563, 0.1962], ["O", 0.8811, 0.0079, 0.2304], ["O", 0.6712, 0.7085, 0.6455], ["O", 0.5904, 0.9203, 0.5419], ["O", 0.2067, 0.845, 0.0025], ["Be", 0.624, 0.6639, 0.7683], ["La", 0.8126, 0.5888, 0.9609], ["Be", 0.9521, 0.5179, 0.4476], ["La", 0.2822, 0.6471, 0.681], ["O", 0.7775, 0.4272, 0.8122], ["O", 0.0944, 0.6036, 0.7069], ["O", 0.6664, 0.1752, 0.4243], ["La", 0.1686, 0.3759, 0.5027], ["O", 0.6146, 0.5954, 0.1684], ["O", 0.6056, 0.293, 0.8017], ["O", 0.2403, 0.8218, 0.3019], ["O", 0.7933, 0.2639, 0.6491], ["O", 0.5643, 0.5373, 0.7812], ["Be", 0.7872, 0.0625, 0.8713], ["Be", 0.1654, 0.7339, 0.9324], ["Be", 0.2594, 0.927, 0.9008], ["La", 0.2363, 0.4321, 0.9452], ["O", 0.1087, 0.05, 0.179], ["O", 0.8872, 0.6197, 0.7465], ["O", 0.0675, 0.0253, 0.4084], ["O", 0.0164, 0.3004, 0.011], ["O", 0.0189, 0.6882, 0.2375], ["O", 0.2336, 0.1975, 0.4043], ["Be", 0.9798, 0.588, 0.6312], ["Be", 0.0227, 0.5415, 0.2208], ["O", 0.8524, 0.9082, 0.4825], ["O", 0.5552, 0.4573, 0.5097], ["Be", 0.6386, 0.4299, 0.8537], ["La", 0.5905, 0.2228, 0.0184], ["La", 0.6945, 0.9751, 0.357], ["La", 0.9947, 0.8775, 0.0787], ["La", 0.74, 0.4919, 0.5965], ["La", 0.3918, 0.8575, 0.4447], ["O", 0.2142, 0.782, 0.5495], ["O", 0.2364, 0.3894, 0.7314]]}, "structure_after_r2scan": {"lattice_angstrom": [[11.227, 0.357, 0.02], [0.357, 11.315, -0.011], [0.02, -0.011, 11.097]], "sites_fractional": [["La", 0.8031, 0.6517, 0.2738], ["Be", 0.5358, 0.6892, 0.2506], ["La", 0.0524, 0.8155, 0.4208], ["O", 0.4594, 0.9044, 0.963], ["Be", 0.9938, 0.0648, 0.2848], ["O", 0.0315, 0.7349, 0.898], ["Be", 0.591, 0.4714, 0.1201], ["La", 0.463, 0.6758, 0.9836], ["O", 0.4304, 0.0072, 0.3171], ["O", 0.0281, 0.5028, 0.9095], ["O", 0.1312, 0.4638, 0.1233], ["La", 0.2766, 0.1461, 0.7213], ["O", 0.651, 0.7254, 0.8899], ["O", 0.8194, 0.4763, 0.3969], ["O", 0.254, 0.0695, 0.9287], ["O", 0.4551, 0.0123, 0.7487], ["La", 0.8695, 0.8233, 0.6821], ["La", 0.6565, 0.8864, 0.0536], ["Be", 0.4219, 0.4111, 0.1994], ["La", 0.7669, 0.2956, 0.3117], ["Be", 0.4564, 0.5322, 0.4525], ["Be", 0.3195, 0.1678, 0.9937], ["O", 0.807, 0.2163, 0.1141], ["O", 0.3356, 0.5185, 0.5275], ["La", 0.4384, 0.2046, 0.3582], ["O", 0.3929, 0.5014, 0.0955], ["O", 0.8218, 0.7547, 0.0894], ["Be", 0.5823, 0.8108, 0.6206], ["Be", 0.7528, 0.2884, 0.7776], ["O", 0.6318, 0.4477, 0.9893], ["O", 0.8185, 0.2055, 0.8816], ["O", 0.6267, 0.0521, 0.895], ["O", 0.9349, 0.6478, 0.5013], ["O", 0.4291, 0.2176, 0.5825], ["O", 0.0862, 0.2089, 0.6442], ["La", 0.9352, 0.0984, 0.5637], ["O", 0.4299, 0.7504, 0.1637], ["Be", 0.3948, 0.8959, 0.7336], ["O", 0.9113, 0.5027, 0.1357], ["Be", 0.1844, 0.9086, 0.6274], ["La", 0.1218, 0.2541, 0.2108], ["O", 0.6562, 0.0639, 0.1593], ["O", 0.3213, 0.1799, 0.1319], ["La", 0.4509, 0.3924, 0.676], ["O", 0.9778, 0.4473, 0.5786], ["La", 0.9855, 0.3454, 0.7712], ["Be", 0.8832, 0.2391, 0.003], ["O", 0.6312, 0.7874, 0.286], ["O", 0.8337, 0.9992, 0.9975], ["O", 0.4601, 0.7848, 0.6801], ["O", 0.9497, 0.2017, 0.3318], ["Be", 0.0233, 0.6184, 0.8174], ["La", 0.6189, 0.1071, 0.6471], ["O", 0.3828, 0.2572, 0.9158], ["O", 0.2588, 0.8945, 0.7623], ["O", 0.0594, 0.4739, 0.3504], ["O", 0.0449, 0.9202, 0.6383], ["O", 0.2557, 0.0106, 0.5539], ["O", 0.268, 0.6399, 0.9017], ["O", 0.8006, 0.0137, 0.7377], ["La", 0.3027, 0.9599, 0.1517], ["Be", 0.0109, 0.4409, 0.0422], ["La", 0.2675, 0.6173, 0.2497], ["O", 0.3383, 0.3995, 0.3055], ["Be", 0.8002, 0.0738, 0.1291], ["Be", 0.1853, 0.0772, 0.4515], ["Be", 0.5087, 0.9929, 0.8737], ["O", 0.4555, 0.6397, 0.3655], ["O", 0.5546, 0.3557, 0.1954], ["O", 0.8781, 0.9966, 0.2344], ["O", 0.6776, 0.7124, 0.6476], ["O", 0.587, 0.9208, 0.5438], ["O", 0.1982, 0.8521, 0.9931], ["Be", 0.6168, 0.6721, 0.7667], ["La", 0.8133, 0.5893, 0.9569], ["Be", 0.9524, 0.506, 0.4438], ["La", 0.2854, 0.6574, 0.6814], ["O", 0.7794, 0.4275, 0.8083], ["O", 0.1001, 0.6061, 0.6941], ["O", 0.6543, 0.162, 0.4323], ["La", 0.1789, 0.3806, 0.5068], ["O", 0.6208, 0.5912, 0.1718], ["O", 0.6089, 0.3025, 0.7946], ["O", 0.2361, 0.8217, 0.2985], ["O", 0.8005, 0.2618, 0.6455], ["O", 0.5639, 0.5457, 0.7764], ["Be", 0.7841, 0.0624, 0.8735], ["Be", 0.1648, 0.7385, 0.9264], ["Be", 0.24, 0.9393, 0.8956], ["La", 0.2496, 0.4348, 0.9475], ["O", 0.0937, 0.0523, 0.1742], ["O", 0.8929, 0.6166, 0.7448], ["O", 0.0707, 0.0212, 0.4054], ["O", 0.0026, 0.302, 0.0055], ["O", 0.0379, 0.6794, 0.2359], ["O", 0.223, 0.1982, 0.4014], ["Be", 0.9829, 0.5846, 0.6251], ["Be", 0.0323, 0.5352, 0.2161], ["O", 0.8541, 0.9084, 0.486], ["O", 0.5631, 0.4579, 0.509], ["Be", 0.6394, 0.4377, 0.8489], ["La", 0.5951, 0.2294, 0.0097], ["La", 0.695, 0.9662, 0.3594], ["La", 0.9899, 0.8743, 0.0794], ["La", 0.7446, 0.5028, 0.598], ["La", 0.3966, 0.8516, 0.4376], ["O", 0.2224, 0.7892, 0.5454], ["O", 0.2418, 0.3775, 0.7327]]}, "run_times": ["r²SCAN and HSE06 on the channel's crystal in our DFT code (8 atoms): 120 s on 16 vCPUs (Intel Xeon).", "melt, quench and vibrations of the glass with PET-MAD, 6 runs (108 atoms): 2,300 to 4,019 s each on 4 vCPUs (AMD EPYC).", "r²SCAN relaxation of the glass in our DFT code, 6 runs (108 atoms): 173 to 615 s each on 16 vCPUs (AMD EPYC, Intel Xeon).", "levels of the glass in our DFT code, once with HSE06 and twice with dielectric-dependent PBE0, 6 runs (108 atoms): 226 to 389 s each on 16 vCPUs (AMD EPYC, Intel Xeon).", "melt and quench of the insulator on the channel with PET-MAD, 10 runs (230 atoms): 471 to 2,095 s each on 16 vCPUs (AMD EPYC, Intel Xeon).", "r²SCAN relaxation of the stack in our DFT code, 10 runs (230 atoms): 203 to 580 s each on 16 vCPUs (Intel Xeon)."]}